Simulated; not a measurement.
{"property": "binding energies and charge levels of a defect pair", "host": "zinc-blende InP", "formula": "InP", "space_group": "F-43m", "defect": "Be on a site of In next to Be on a site of In", "symbol": "Be_In–Be_In", "method": "The defects' values and the gaps are calculated by DFT, and not measured. The main ones are the hybrid HSE06's, with r²SCAN's beside them where those were obtained. The program is the DFT code (and for some runs version 0.2.0), a plane-wave PAW code, at 420 eV, with one mean-value k-point in each supercell. In every functional the cell is held at r²SCAN's lattice, and the host's sites and the distances between them are r²SCAN's. At each charge r²SCAN relaxed many starts in the small cell (sites, bonds made or broken, spins and random moves), and the best of those in the main cell. HSE06 then relaxed the best few at the charges that might be stable, with further starts where a carrier might settle on one atom. In the main cell the lowest states' energies add r²SCAN's change from that k-point to a 2×2×2 mesh. Charged cells have Kumagai and Oba's correction (Phys. Rev. B 89, 195205), by our own code, with the static permittivity. Band edges are the perfect crystal's in the same functional, a hybrid's from a coarse mesh plus r²SCAN's change to a fine one, and they aren't shifted to the measured gap. As a check of the size, r²SCAN's lowest structures were relaxed again in the large cell. There is no spin–orbit coupling, dispersion term or vibrational energy. Each run's spin is collinear and fixed. Open shells with no net spin were tried only on dangling bonds in a covalent crystal, or where some moments had turned over by themselves. Holes on separate anions were mostly tried only with parallel spins, so their net spin is undecided.", "known_error": "Against 60 measured levels of pairs, most of them in Si and none a deep one in an oxide, this method's HSE06 missed by 0.09 eV on average and by at most 0.42, so close levels or spins may be in the wrong order, and 14 of the 60 came out metastable or at or beyond a band's edge. Against 18 measured binding energies HSE06 missed by 0.21 eV on average and by at most 0.74, nearly always binding too strongly. Other functionals' values weren't checked against measurements. Levels in wide-gap oxides and nitrides are probably less sure, since they move with the share of exact exchange. The large cell moved about 95% of r²SCAN's levels and bindings by 0.09 eV or less, though it tends to move a layered host's further. Searching 61 defects again, with three times the random moves, found a lower state in HSE06 for 5 of them, by 0.2 to 0.5 eV, and at 7 of 183 stable charges.", "definitions": "The two parts are nearest neighbours of their kinds of site, and an interstitial lies beside its partner or on an atom beside it. A binding energy is the separate parts' energy less the pair's, so it's positive where they attract. At a fixed charge the parts share it in the cheapest way that their counted states allow, which may leave a hole (h⁺) or an electron (e⁻) to the crystal. At a given Fermi level each has its own stable charge, and electrons come and go at that level. A neutral defect is the lowest of its neutral state and its charged ones with their carriers given to the crystal, at the band's edge or self-trapped. Each charge has the lowest sites, shape and spin that were found for it, so a level may join states on unlike sites. Levels are thermodynamic. Stable charges, structures and unlabelled values are HSE06's. A level at or just beyond an edge is of a localised state, and may lie inside the real gap, above all where HSE06's is too narrow. Another functional's values are for the same charges, from its own valence band, and may lie outside its own gap. They're left out where no such state was obtained in it, or its lowest isn't counted. A state isn't counted if a carrier has over 30% of its weight spread on the far half of the atoms, so shallow, hydrogen-like levels are missing, and such a donor or acceptor shows as charged across the gap. Nor is one in which the host breaks down at an extreme charge, by joining its anions with more holes than the parts bring or by further atoms leaving their sites, though most that have a milder charge's shape do count, as do most pairs with v_O at +2. Such states weren't searched in full. A state's energy is its cell's less the perfect cell's, with its electrons exchanged at the valence band's top and no reservoir for its atoms. Its nearest atoms are in Å from its middle. An atom's moment is the spin in its share of the cell, which can be a neighbour's dangling bond's. A small v is a vacancy.", "notes_with_values_in_HSE06_unless_they_name_another_method": ["Some of these results are doubtful; see the notes after them."], "band_gap_eV": {"HSE06": 1.35, "r2SCAN": 1.03}, "binding_energies": {"at_fixed_charge": [{"reaction": "Be_In(-1) + Be_In(-1) + 2 h⁺ → Be_In–Be_In(0)", "binding_eV": {"HSE06": 0.43}}, {"reaction": "Be_In(-1) + Be_In(-1) → Be_In–Be_In(-2)", "binding_eV": {"HSE06": -0.39, "r2SCAN": -0.38, "r2SCAN_in_the_large_cell": -0.37}}], "by_fermi_level_in_HSE06": [{"fermi_level": "the valence band's top", "reaction": "Be_In(-1) + Be_In(-1) → Be_In–Be_In(0) + 2 e⁻", "binding_eV": {"HSE06": 0.43}}, {"fermi_level": "mid-gap", "reaction": "Be_In(-1) + Be_In(-1) → Be_In–Be_In(-2)", "binding_eV": {"HSE06": -0.39}}, {"fermi_level": "the conduction band's bottom", "reaction": "Be_In(-1) + Be_In(-1) → Be_In–Be_In(-2)", "binding_eV": {"HSE06": -0.39}}], "between_neutral_defects_in_HSE06": {"binding_eV": {"HSE06": 0.43}, "with_their_carriers_in_the_crystal": ["Be_In(-1)"]}, "further_apart_in_r2SCAN": {"charge": -2, "about": "Some pairings beyond nearest neighbours, on the nearest pair's kinds of site, each relaxed once at its spin, with no search. A negative energy means that it's bound more strongly.", "pairings": [{"sites_apart_Å": 5.91, "energy_above_the_nearest_pair_eV": {"r2SCAN": -0.18}}]}}, "stable_charges_in_HSE06": [0, -2], "charge_transition_levels": [{"transition": "(0/-2)", "above_valence_band_eV": {"HSE06": 0.41, "r2SCAN": 0.12, "r2SCAN_in_the_large_cell": 0.11}, "below_conduction_band_in_HSE06_eV": 0.94}], "parts_alone": {"Be_In": {"stable_charges_in_HSE06": [-1], "charge_transition_levels": []}}, "states": [{"method": "HSE06, with r²SCAN's change to the finer mesh in its energy", "charge": 0, "stable_for_fermi_levels_eV": [0.0, 0.41], "net_spin_μB": 0, "structure": "One P lies between the sites, with 1 Be at 2.17 Å, 1 P at 2.25 Å and 2 In at 2.61 to 2.62 Å. One Be lies on a 4-fold site of In, with 4 P at 2.17 to 2.25 Å. One Be lies 0.62 Å from a 4-fold site of In, with 3 P at 2.16 to 2.17 Å. A 4-fold site of P is empty, 1.05 Å from the P, 2.74 Å from the Be and 3.18 Å from the Be. Of the host's other atoms, these have drawn apart: In–P from 2.56 to 3.81 Å.", "energy_eV": {"HSE06": 11020.028}, "of_which_Kumagai_Oba_correction_eV": 0, "nearest_atoms": ["P -0.64 -1.00 0.64", "Be -1.38 0.90 1.39", "Be 1.93 0.97 -1.93", "P 2.91 1.96 -0.28", "P 0.28 1.96 -2.91", "P 2.92 -0.68 -2.92", "P -0.04 2.00 2.70", "P -2.70 2.00 0.04", "P -2.23 -1.01 2.22", "In 1.44 -2.35 1.49", "In -1.49 -2.35 -1.44"], "next_state_found": {"method": "HSE06", "higher_by_eV": {"HSE06": 0.56}, "net_spin_μB": 0, "structure": "One Be lies 0.38 Å from a 4-fold site of In, with 4 P at 2.19 to 2.26 Å. One Be lies on a 4-fold site of In, with 4 P at 2.25 to 2.29 Å. Those two atoms are 3.80 Å apart. Of the host's other atoms, these have drawn together: P–P from 4.18 to 2.25 Å. Of the host's other atoms, these have drawn apart: In–P from 2.56 to 3.83 Å and In–P from 2.56 to 3.86 Å."}}, {"method": "HSE06, with r²SCAN's change to the finer mesh in its energy", "charge": -2, "stable_for_fermi_levels_eV": [0.41, 1.35], "net_spin_μB": 0, "structure": "One Be lies on a 4-fold site of In, with 4 P at 2.27 to 2.30 Å. One Be lies on a 4-fold site of In, with 4 P at 2.27 to 2.30 Å. Those two atoms are 3.97 Å apart.", "energy_eV": {"HSE06": 11020.85}, "of_which_Kumagai_Oba_correction_eV": 0.541, "nearest_atoms": ["Be -1.40 0.00 1.40", "Be 1.40 0.00 -1.40", "P 2.77 1.32 -0.16", "P -0.17 1.32 2.77", "P 0.16 1.31 -2.77", "P -2.77 1.31 0.16", "P 0.00 -1.12 0.00", "P 2.75 -1.29 -2.76", "P -2.76 -1.29 2.75"]}], "search": {"charges_tried": [-4, -3, -2, -1, 0, 1, 2], "r2SCAN_relaxations_in_the_small_cell": 307, "r2SCAN_relaxations_in_the_main_cell": 13, "HSE06_relaxations": 4}, "host_crystal": {"lattice": "relaxed in r²SCAN", "primitive_cell_Å": ["2.9536 -2.9536 0.0000", "-2.9536 0.0000 -2.9536", "2.9536 2.9536 0.0000"], "atoms_Å": ["In 0.0000 0.0000 0.0000", "P 1.4768 -1.4768 -1.4768"], "static_permittivity_in_r2SCAN_xx_yy_zz": [12.7, 12.7, 12.7], "supercells": {"small": {"atoms": 64, "nearest_image_Å": 11.8}, "main": {"atoms": 216, "nearest_image_Å": 17.7, "matrix": [[-3, -6, -3], [-3, 0, 3], [-3, 0, -3]], "k_point": [0.23, -0.23, -0.25]}, "large": {"atoms": 512, "nearest_image_Å": 23.6}}}, "notes_on_the_results": {"notes_with_values_in_HSE06_unless_they_name_another_method": ["Be_In–Be_In(0) has more of the host's atoms off their sites than at -2, so its further carriers may be held by the rearranged host as much as by the defect."]}, "run_times": ["search of many r²SCAN relaxations, four at a time, in the small cell, 9 runs (64 atoms): 516 to 2,612 s each on 16 vCPUs (AMD EPYC, Intel Xeon).", "r²SCAN relaxation, in the main cell, 15 runs: 4 to 19 s each on one H100.", "HSE06 band edges, in the primitive cell (2 atoms): 10 s on 32 vCPUs (AMD EPYC).", "r²SCAN band edges, in the primitive cell, 2 runs (2 atoms): 5 to 24 s each on 32 vCPUs (AMD EPYC).", "HSE06 relaxation, in the main cell, 5 runs: 12 to 15 s each on one H100.", "r²SCAN single point, in the main cell on 2×2×2 k-points, 6 runs: 8 to 9 s each on one H100.", "r²SCAN single point, in the main cell, 2 runs: 4 s each on one H100.", "r²SCAN relaxation, in the large cell, 3 runs: 12 to 16 s each on one H100."]}